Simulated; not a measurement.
{"series": "Adatoms on Cu(111) under 1.5% of biaxial compression", "what_changes": "the adatom", "about": "These values are gathered from the members' own records, and the series may have further members that aren't given here. A pair of members is compared in the methods that have both. The methods disagree on it if two put it in opposite orders, each by more than any stated margin, and it's otherwise too close to tell if one is within that margin. Signs are counted likewise. A percentage is null where the mean size is within the margin. Agreement between methods doesn't show that they're right.", "quantities": [{"quantity": "barrier for hopping, in the easiest direction, in eV", "methods_and_checks": ["Plane-wave PAW in the DFT code. Sites and paths were searched on a learned potential that was corrected to each member's first method, and were converged in every semilocal one, while any hybrid's values are single points. A barrier for hopping is the highest saddle on the lowest route that was found from the adatom's lowest site to a copy of it, less that site's energy. On flat faces, mostly of metals, r²SCAN+rVV10's barriers have a median error of 26% against 87 measurements, which misses our mark of 20%. No strained, capped, alloyed or partly covered metal was among them."], "members": [{"member": "Al", "r²SCAN+rVV10": 0.047, "PBEsol": 0.046, "RPBE": 0.043}, {"member": "Ti", "r²SCAN+rVV10": 0.002, "PBEsol": 0.01, "RPBE": 0.004}, {"member": "Mn", "r²SCAN+rVV10": 0.026, "PBEsol": 0.026, "RPBE": 0.024}, {"member": "Co", "r²SCAN+rVV10": 0.026, "PBEsol": 0.038, "RPBE": 0.036}, {"member": "Ni", "note": "Its own record lists a doubt.", "r²SCAN+rVV10": 0.047, "PBEsol": 0.043, "RPBE": 0.035}, {"member": "Cu", "r²SCAN+rVV10": 0.051, "PBEsol": 0.053, "RPBE": 0.047}, {"member": "Mo", "r²SCAN+rVV10": 0.019, "PBEsol": 0.019, "RPBE": 0.017}, {"member": "Ru", "r²SCAN+rVV10": 0.015, "PBEsol": 0.025, "RPBE": 0.021}, {"member": "Ag", "r²SCAN+rVV10": 0.036, "PBEsol": 0.038, "RPBE": 0.033}, {"member": "Ta", "r²SCAN+rVV10": 0.031, "PBEsol": 0.05, "RPBE": 0.037}, {"member": "W", "r²SCAN+rVV10": 0.018, "PBEsol": 0.033, "RPBE": 0.018}, {"member": "Ir", "r²SCAN+rVV10": 0.065, "PBEsol": 0.097, "RPBE": 0.089}, {"member": "Pt", "r²SCAN+rVV10": 0.042, "PBEsol": 0.042, "RPBE": 0.034}, {"member": "Au", "r²SCAN+rVV10": 0.053, "PBEsol": 0.053, "RPBE": 0.053}], "agreement": {"margin": 0.02, "all methods": {"on_each_member's_sign": {"agree": 10, "disagree": 0, "too_close_to_tell": 4}, "on_each_pair's_order": {"agree": 25, "disagree": 0, "too_close_to_tell": 66}}, "PBEsol against r²SCAN+rVV10": {"on_each_member's_sign": {"agree": 10, "disagree": 0, "too_close_to_tell": 4}, "on_each_pair's_order": {"agree": 27, "disagree": 0, "too_close_to_tell": 64}, "mean_difference": 0.00679, "mean_absolute_difference_as_percent_of_the_mean_size": 22.0, "mean_absolute_difference_in_changes_between_members_as_percent_of_their_mean_size": 52.0}, "RPBE against r²SCAN+rVV10": {"on_each_member's_sign": {"agree": 10, "disagree": 0, "too_close_to_tell": 4}, "on_each_pair's_order": {"agree": 28, "disagree": 0, "too_close_to_tell": 63}, "mean_difference": 0.000929, "mean_absolute_difference_as_percent_of_the_mean_size": 17.4, "mean_absolute_difference_in_changes_between_members_as_percent_of_their_mean_size": 45.5}}}, {"quantity": "adsorption energy, in eV", "methods_and_checks": ["Plane-wave PAW in the DFT code. Sites and paths were searched on a learned potential that was corrected to each member's first method, and were converged in every semilocal one, while any hybrid's values are single points. An adsorption energy is from the clean slab and the free atom, and is negative where the atom binds. Against 26 measured adsorption energies of metal atoms, nearly all on metals, r²SCAN+rVV10's median error is 26% (0.53 eV; always guessing the measured median gives 15%), and it binds too strongly in 21. That misses our mark of 10%."], "members": [{"member": "Al", "r²SCAN+rVV10": -3.281, "PBEsol": -3.333, "RPBE": -2.579}, {"member": "Ti", "r²SCAN+rVV10": -3.402, "PBEsol": -3.836, "RPBE": -2.898}, {"member": "Mn", "r²SCAN+rVV10": -2.677, "PBEsol": -2.814, "RPBE": -1.97}, {"member": "Co", "r²SCAN+rVV10": -3.128, "PBEsol": -3.29, "RPBE": -2.351}, {"member": "Ni", "note": "Its own record lists a doubt.", "r²SCAN+rVV10": -3.125, "PBEsol": -3.617, "RPBE": -2.565}, {"member": "Cu", "r²SCAN+rVV10": -3.173, "PBEsol": -3.092, "RPBE": -2.29}, {"member": "Mo", "r²SCAN+rVV10": -2.54, "PBEsol": -2.854, "RPBE": -1.993}, {"member": "Ru", "r²SCAN+rVV10": -3.436, "PBEsol": -3.864, "RPBE": -2.704}, {"member": "Ag", "r²SCAN+rVV10": -2.715, "PBEsol": -2.602, "RPBE": -1.799}, {"member": "Ta", "r²SCAN+rVV10": -4.063, "PBEsol": -4.558, "RPBE": -3.276}, {"member": "W", "r²SCAN+rVV10": -3.119, "PBEsol": -3.553, "RPBE": -2.556}, {"member": "Ir", "r²SCAN+rVV10": -4.178, "PBEsol": -4.886, "RPBE": -3.558}, {"member": "Pt", "r²SCAN+rVV10": -4.718, "PBEsol": -4.9, "RPBE": -3.789}, {"member": "Au", "r²SCAN+rVV10": -3.414, "PBEsol": -3.271, "RPBE": -2.383}], "agreement": {"margin": 0.02, "all methods": {"on_each_member's_sign": {"agree": 14, "disagree": 0}, "on_each_pair's_order": {"agree": 73, "disagree": 12, "too_close_to_tell": 6}}, "PBEsol against r²SCAN+rVV10": {"on_each_member's_sign": {"agree": 14, "disagree": 0}, "on_each_pair's_order": {"agree": 74, "disagree": 11, "too_close_to_tell": 6}, "mean_difference": -0.25, "mean_absolute_difference_as_percent_of_the_mean_size": 8.9, "mean_absolute_difference_in_changes_between_members_as_percent_of_their_mean_size": 45.5}, "RPBE against r²SCAN+rVV10": {"on_each_member's_sign": {"agree": 14, "disagree": 0}, "on_each_pair's_order": {"agree": 76, "disagree": 10, "too_close_to_tell": 5}, "mean_difference": 0.733, "mean_absolute_difference_as_percent_of_the_mean_size": 21.8, "mean_absolute_difference_in_changes_between_members_as_percent_of_their_mean_size": 28.6}}}]}